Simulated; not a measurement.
{"formula": "Na3GaBr4", "space_group": "Cmmm", "property": "effective masses", "method": {"name": "r²SCAN+rVV10 without spin–orbit coupling or phonons, as the bare bands' conductivity masses, averaged over each edge's carriers at 300 K", "program": "The DFT code and BoltzTraP2 26.3.1", "known_error": "In our tests against HSE06 with spin–orbit coupling, r²SCAN's mean masses were 8% off for the electrons of 12 semiconductors and 13% off for the holes of nine, which were mostly too light."}, "notes": ["A carrier's mass is the harmonic mean over directions.", "The distance to the next band is the least at one k-point, among the states within 0.1 eV of the edge.", "Coordinates of k are in the reciprocal axes of the conventional cell.", "The remaining notes are on the crystal's structure and ground state.", "The gap of a halide in r²SCAN+rVV10 is typically 25 to 35% too narrow, by our tests."], "caution": "Some of these results are doubtful; see the notes after them.", "values": {"electron_mass_mₑ": 0.58, "electron_masses_by_direction_mₑ": {"along a": 0.5, "along c": 0.53, "along b": 0.77}, "electron_density_of_states_mass_mₑ": 1.3, "effective_density_of_conduction_states_at_300_K_per_cm3": 3.6e+19, "conduction_bottom_at": "zone-boundary point k = (0, 1, 0.5)", "distance_to_the_next_conduction_band_eV": 0.5, "hole_mass_mₑ": 1.8, "hole_masses_by_direction_mₑ": {"along a": 0.91, "along c": 2.9, "along b": 4.2}, "hole_density_of_states_mass_mₑ": 5.6, "effective_density_of_valence_states_at_300_K_per_cm3": 3.3e+20, "valence_top_at": "near k = (0.64, 0.01, 0.08)", "distance_to_the_next_valence_band_eV": 1.46}, "structure": {"cell": {"a": 8.517, "b": 12.001, "c": 4.222}, "sites": [["Na", "2a", 0, 0, 0], ["Na", "4f", 0.25, 0.25, 0.5], ["Ga", "2b", 0.5, 0, 0], ["Br", "4h", 0.2378, 0, 0.5], ["Br", "4i", 0, 0.2443, 0]], "relaxed_in": "r²SCAN+rVV10", "starting_structure": "a calculated one from the Alexandria database"}, "ground_state": {"method": "r²SCAN+rVV10", "program": "dft", "energy_above_hull_meV_per_atom": 65, "magnetic_order": "none"}, "notes_on_the_results": {"notes": ["HSE06 puts the conduction bottom at zone-boundary point k = (0.5, 0.5, 0), so the electrons' masses may differ from these."]}, "run_times": {"this_property": ["r²SCAN+rVV10 single point with band energies, 2 runs (8 atoms, 54 k-points): 7 s (bands at 1 k-point) and 12 s (bands at 48 k-points) on 4 vCPUs (Intel Xeon).", "r²SCAN+rVV10 single point with band energies, 5 runs (8 atoms, 54 k-points): from 7 s (bands at 263 k-points) to 13 s (bands at 320 k-points) on 16 vCPUs (Intel Xeon), summing to 45 s.", "BoltzTraP2, band interpolation and Boltzmann transport (8 atoms, 3 bands, 661 irreducible k-points): 19 s on 4 vCPUs (AMD EPYC).", "Together these used 15 vCPU-minutes."]}}